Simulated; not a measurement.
{"formula": "PmMnO3", "space_group": "Pnma", "property": "orbital make-up of the electronic states", "method": {"name": "r²SCAN+U (U = 1.7 eV on Mn), with Löwdin's projections of the states", "program": "our DFT code", "known_error": "In our tests on eleven compounds of Cr to Ni, VASP's U, which acts on other orbitals than our DFT code's, gave the d states 1 to 9 points more of the valence edge, in one made the lowest empty state another band's, and moved the d states' centre up by up to 0.4 eV and the anion's p down by up to 0.6 in the five where those were compared, while another choice of orbitals often changes a share by 10 to 60% of itself."}, "notes": ["Our DFT code projects the states on free atoms' orbitals, made orthogonal by Löwdin's method, and our own script averages over energy, so counts and shares are approximate.", "A shell's centre is the mean energy of the middle 80% of its filled states, over all its element's atoms, and its marks are the means around their 10% and 90% points. Its count includes its share of the bonds, so a formally empty shell has one too.", "What a shell has below the lowest energy that is counted, as in the 2s bands of N, O and F, is left out, so its count can be short.", "Energies are from the valence-band top, and states are counted down to −12 eV. A shell may have gaps between its marks, so its centre is a mean and needn't be a level. Weight in a distant band can pull a mark far out, and the centre too.", "The U lowers the filled states of the shell that it acts on and raises the empty ones, so these figures depend on its size.", "The shares of the highest filled and the lowest empty state are means over any states that are degenerate with them. Those within 0.3 eV can differ, since a flatter band nearby can outweigh that state.", "The rest of the states lies in shells that aren't named, such as most elements' outer s, or in no orbital, as between the atoms. Most metals' empty p shells aren't projected on, so their neighbours' counts and shares take in part of that weight.", "The d shell of Pm is wide enough to take in part of the neighbours' states, so its weight in the filled states can be too high.", "The remaining notes are on the crystal's structure and ground state.", "Pm is calculated as trivalent, with its 4f electrons held in the core, so their moment and levels are left out. Its PAW file is pslibrary's, regenerated with an added f projector that was set by agreement with VASP.", "In our tests on oxides, the gap in r²SCAN with a U missed measured ones by 0.5 eV on average, and was about as often too wide as too narrow.", "r²SCAN+U can choose the wrong magnetic order, or give one to a crystal that really has none."], "caution": "The crystal's structure or ground state is in some doubt; see the notes after the results.", "structure": {"cell": {"a": 5.865, "b": 7.546, "c": 5.397}, "sites": [["Pm", "4c", 0.0751, 0.25, 0.4841], ["Mn", "4a", 0, 0, 0], ["O", "4c", 0.4737, 0.25, 0.5958], ["O", "8d", 0.1807, 0.5475, 0.7113]], "relaxed_in": "r²SCAN+U (U = 1.7 eV on Mn)", "starting_structure": "a calculated one from the Open Quantum Materials Database"}, "values": {"filled_shells": {"Pm 5d": {"electrons_per_atom": 1.2, "centre_eV": -4.22, "lower_mark_eV": -6.0, "upper_mark_eV": -2.4}, "Mn 3d": {"electrons_per_atom": 4.9, "centre_eV": -4.22, "lower_mark_eV": -6.2, "upper_mark_eV": -1.5}, "O 2p": {"electrons_per_atom": 5.0, "centre_eV": -3.72, "lower_mark_eV": -5.9, "upper_mark_eV": -2.0}}, "shares_within_0.3_eV_of_the_valence_band_top_percent": {"O 2p": 51, "Mn 3d": 42, "Pm 5d": 1, "the rest": 6}, "shares_within_0.3_eV_of_the_conduction_band_bottom_percent": {"Mn 3d": 59, "O 2p": 28, "Pm 5d": 3, "the rest": 10}, "shares_of_the_highest_filled_state_percent": {"O 2p": 50, "Mn 3d": 42, "Pm 5d": 1, "the rest": 7}, "shares_of_the_lowest_empty_state_percent": {"Mn 3d": 61, "O 2p": 24, "Pm 5d": 3, "the rest": 12}, "other_spins_edge_below_the_valence_band_top_eV": 1.75, "other_spins_edge_above_the_conduction_band_bottom_eV": 2.02, "top_and_bottom_have_opposite_spins": false}, "ground_state": {"method": "r²SCAN+U", "program": "our DFT code", "energy_above_hull_meV_per_atom": 0, "magnetic_order_without_4f_moments": "ferromagnetic"}, "notes_on_the_results": {"notes": ["The remaining notes are on the crystal's structure and ground state.", "The gap depends on the magnetic order: on the k-points of the final runs in r²SCAN+U, an order with opposed spins at +4.9 meV per Mn has a gap about 1.0 eV wider than the given order's.", "The electrons with a U may settle in several states, and this is the lowest that a search found in this cell."]}, "run_times": {"this_property": ["Our DFT code, r²SCAN+U single point with density of states (20 atoms, 120 k-points, 880-point k-mesh for the density of states, spin-polarised): 47 s on 16 vCPUs (AMD EPYC)."]}}